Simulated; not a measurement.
{"formula": "Tb2S3", "space_group": "Pnma", "property": "self-trapping of a carrier as a small polaron", "of": {"carrier": "electron"}, "method": {"name": "r²SCAN supercell at one k-point, searched from several distortions in PBEsol, with the carrier's self-interaction avoided by taking its energy from an orbital of the distorted, neutral cell and its forces from a run with a twentieth of it", "program": "VASP 6.6.1, with our DFT code for the permittivities", "known_error": "In 34 cases in oxides and halides, of which only three were free holes, it agreed with measurement on whether a carrier traps itself."}, "notes": ["A starting distortion around a single atom was calculated for Tb, and for no other element. The 4f shell of Tb is frozen, so the electron can't go into it here. If it does in the real crystal, it is trapped more deeply.", "Only a few of the crystal's bonds and sites were distorted, so a trap elsewhere isn't ruled out.", "The remaining notes are on the crystal's structure and ground state.", "Tb is calculated as trivalent, with its 4f electrons held in the core, so their moment and levels are left out. Its PAW file is pslibrary's, regenerated with an added f projector that was set by agreement with VASP."], "values": {"trapping_energy_eV": 0.0}, "structure": {"cell": {"a": 10.676, "b": 3.886, "c": 10.503}, "sites": [["Tb", "4c", 0.01, 0.25, 0.1866], ["Tb", "4c", 0.1919, 0.25, 0.504], ["S", "4c", 0.1193, 0.25, 0.9444], ["S", "4c", 0.2724, 0.25, 0.1961], ["S", "4c", 0.454, 0.25, 0.8731]], "relaxed_in": "r²SCAN", "starting_structure": "a calculated one from the Materials Project"}, "ground_state": {"method": "r²SCAN", "program": "our DFT code", "energy_above_hull_meV_per_atom": 0, "magnetic_order_without_4f_moments": "none"}, "notes_on_the_results": {"notes": ["The supercell has 60 atoms, and its images lie 10.5 Å apart. In that cell, at one mean-value k-point, away from Γ, VASP relaxed three starting distortions with PBEsol, in which none bound the electron, and then the likeliest of them with r²SCAN. In r²SCAN, at that k-point, the undistorted cell's lowest empty orbital is 86% on Tb and 14% on S, counting only what lies within spheres about the atoms, which would miss much of it if it is s-like.", "No self-trapped electron was found. From the likeliest starting structure it spread too far to count as localised in both functionals, even when the forces that it exerts on the atoms were artificially increased. So the trapping energy is given as 0. A large polaron, wider than the cell, isn't ruled out.", "The remaining notes are on the crystal's structure and ground state.", "At its size, the gap in r²SCAN is typically 20 to 40% too narrow, by our tests, and can be under half the real one."]}, "run_times": {"this_property": ["Our DFT code, r²SCAN single point (20 atoms, 24 k-points): 10 s on 4 vCPUs (AMD EPYC).", "Our DFT code, r²SCAN DFPT Γ-point phonons, permittivity and Born charges with their ground state (20 atoms, 72 k-points, 432-point k-mesh for the field's response in a reduced basis): 13 min on 16 vCPUs (AMD EPYC)."]}}